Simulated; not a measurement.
{"formula": "Sc6CuSn2", "space_group": "P-62m", "property": "Bader charges", "method": {"name": "r²SCAN, with Bader's analysis of the density", "program": "our DFT code", "known_error": "In our tests on over 100 crystals, our DFT code's and VASP's mean charges of an element differed by 0.01 e in the median, and by about 0.3 e at most, in perchlorates, where our DFT code's match a calculation with all the electrons."}, "notes": ["A Bader charge is not an oxidation state: in a salt it's usually smaller, and in an alloy it also counts how the atoms share the space.", "Our own script averages the atoms' charges, and gives any maximum of the density on a bond between two like atoms of a non-metal or metalloid to those atoms.", "Electrons between the atoms, as in an electride, count as an atom's unless the density has a maximum there.", "The values leave out spin–orbit coupling.", "The remaining notes are on the crystal's structure and ground state.", "r²SCAN can give a metal moments that are too large, or that the real one lacks, and can choose the wrong order."], "values": {"mean_charges_e": {"Sc": 1.28, "Cu": -2.98, "Sn": -2.36}, "mean_basin_volumes_Å3": {"Sc": 14.5, "Cu": 34.4, "Sn": 40.4}}, "structure": {"cell": {"a": 7.863, "c": 3.772}, "sites": [["Sc", "3f", 0.4, 0, 0], ["Sc", "3g", 0.7571, 0, 0.5], ["Cu", "1a", 0, 0, 0], ["Sn", "2d", "1/3", "2/3", 0.5]], "relaxed_in": "r²SCAN", "starting_structure": "a calculated one from the Alexandria database"}, "ground_state": {"method": "r²SCAN", "program": "our DFT code", "energy_above_hull_meV_per_atom": 27, "magnetic_order": "ferromagnetic"}, "run_times": {"this_property": ["Our DFT code, r²SCAN single point with Bader charges (9 atoms, 624 k-points, spin-polarised): 3.0 min on 4 vCPUs (AMD EPYC)."]}}